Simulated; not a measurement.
{"formula": "TaMo5", "space_group": "Cmmm", "property": "relaxed structure and formation energy", "method": {"name": "r²SCAN", "program": "dft", "known_error": "On alloys and other crystals with few anions or none in our tests, it missed measured formation enthalpies by 0.05 eV per atom and volumes by 1.5% on average. Its competing phases and elements may have used any of our builds. Put on one zero, their energies agreed within 0.13 meV per atom in nine of ten, but about one magnetic run in fifty ended in another state."}, "notes": ["A learned potential took the relaxation's first steps, and DFT finished it. No distortion of lower symmetry was looked for, except any that an order of spins or orbitals brings, so the crystal may be unstable against one.", "The values with spin–orbit coupling rest on a further run, with no atom moved. All the others leave it out.", "The hull is built from a list of measured and predicted phases of these elements, in the same method. Most of those were relaxed by a learned potential and then loosely by DFT, which in a few left the potential's cell as it was.", "In our tests the cohesive energies of 22 transition metals missed by 0.4 eV per atom on average, and a compound carries its elements' errors in proportion.", "The states at the Fermi level are averaged over about 0.1 eV.", "A label such as Mo1 counts that element's sites, in the structure's order.", "The formation energy is relative to bcc Ta and bcc Mo."], "structure": {"cell": {"a": 4.491, "b": 13.456, "c": 3.172}, "sites": [["Ta", "2a", 0, 0, 0], ["Mo", "2c", 0.5, 0, 0.5], ["Mo", "4i", 0, 0.333, 0], ["Mo", "4j", 0, 0.1694, 0.5]], "relaxed_in": "r²SCAN", "before_relaxation": {"source": "a calculated one from the Alexandria database", "space_group": "Cmmm", "cell": {"a": 4.515, "b": 13.522, "c": 3.18}, "sites": [["Ta", "2a", 0, 0, 0], ["Mo", "2c", 0.5, 0, 0.5], ["Mo", "4i", 0, 0.3329, 0], ["Mo", "4j", 0, 0.1692, 0.5]]}}, "values": {"formation_energy_eV_per_atom": -0.09, "energy_above_hull_meV_per_atom": 6, "cohesive_energy_eV_per_atom": 6.11, "band_gap_eV": 0.0, "states_at_fermi_level_per_eV_per_atom": 0.46, "unenhanced_sommerfeld_coefficient_mJ_per_K2_per_mol_of_atoms": 1.09, "density_g_per_cm3": 11.45, "volume_Å3_per_atom": 15.97, "magnetic_order": "none", "formation_energy_with_spin_orbit_eV_per_atom": -0.092, "band_gap_with_spin_orbit_eV": 0.0, "states_at_fermi_level_with_spin_orbit_per_eV_per_atom": 0.46, "dimensions_of_bonding": 3, "is_polar": false, "nearest_neighbours_Å": {"Mo–Mo": 2.71, "Ta–Mo": 2.75}, "neighbours": {"Ta": "12 Mo (4 at 2.75, 4 at 2.78 and 4 at 3.18 Å) and 2 Ta at 3.17 Å", "Mo1": "4 Ta at 2.75 Å and 10 Mo (4 at 2.75, 2 at 3.17 and 4 at 3.20 Å)", "Mo2": "12 Mo (2 at 2.71, 6 at 2.75 and 4 at 3.17 Å) and 2 Ta at 3.18 Å", "Mo3": "12 Mo (6 at 2.71 to 2.75 and 6 at 3.12 to 3.20 Å) and 2 Ta at 2.78 Å"}, "lowest_mixture_of_other_formulas": [{"formula": "Ta3Mo17", "space_group": "C2/m", "share_of_atoms": 0.667, "formation_energy_eV_per_atom": -0.086, "structure_is_from": "our own calculations"}, {"formula": "TaMo4", "space_group": "I4/mmm", "share_of_atoms": 0.333, "formation_energy_eV_per_atom": -0.115, "structure_is_from": "Alexandria"}], "energy_above_that_mixture_meV_per_atom": 6}, "notes_on_the_results": {"notes": ["Another structure of this formula, one from Alexandria in space group C2/m, lies 5 meV per atom below the crystal, which counts as a tie, and has nearly the same volume.", "No lower state came from starting with parallel or opposed spins."]}, "run_times": {"relaxation_and_ground_state": ["The learned potential PET-MAD, first guess at the structure, which DFT may not use (6 atoms): 12 s on 4 vCPUs (AMD EPYC).", "r²SCAN single point, 14 runs: from 8 s (6 atoms, 336 k-points, light settings) to 31 s (12 atoms, 192 k-points, spin-polarised, light settings) on 4 vCPUs (Intel Xeon), summing to 4.2 min.", "r²SCAN relaxation (6 atoms, 384 k-points, 6 steps): 18 s on 4 vCPUs (Intel Xeon).", "r²SCAN relaxation (6 atoms, 936 k-points, 5 steps): 7 s on 16 vCPUs (AMD EPYC).", "r²SCAN single point with band energies (6 atoms, 432 k-points, bands at 359 k-points): 5 s on 16 vCPUs (AMD EPYC).", "r²SCAN single point with density of states (6 atoms, 243 k-points, 1,944-point k-mesh for the density of states): 15 s on 4 vCPUs (Intel Xeon).", "r²SCAN+SOC single point with density of states (6 atoms, 243 k-points, 1,944-point k-mesh for the density of states): 19 s on 16 vCPUs (Intel Xeon).", "Together these used 28 vCPU-minutes."]}}